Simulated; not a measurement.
{"formula": "SrAgAlF6", "space_group": "P-31c", "property": "refractive index and optical absorption", "method": {"name": "r²SCAN by independent particles, moved to HSE06's gap, without excitons, local fields, phonons or spin–orbit coupling", "program": "dft", "known_error": "In our tests on 54 crystals with direct gaps over 1.2 eV, it missed the refractive index measured below the gap by 3% on average, while Abbe numbers were about a quarter too high, and absorption near the edge was often only half the measured."}, "notes": ["The onsets rest on HSE06's gap, which is too narrow in such halides, and leave out excitons, which lower a real edge and so take back part of that error. In our tests on five, that gap lay from 1.5 eV under the measured edge of absorption to 0.3 above it.", "The remaining notes are on the crystal's structure and ground state.", "r²SCAN puts Cu's and Ag's filled d levels too high, so such a compound's gap is typically 1 to 2 eV too narrow, and can close."], "caution": "Some of these results are doubtful; see the notes after them.", "structure": {"cell": {"a": 5.661, "c": 9.487}, "sites": [["Ag", "2c", "1/3", "2/3", 0.25], ["Sr", "2b", 0, 0, 0], ["Al", "2d", "2/3", "1/3", 0.25], ["F", "12i", 0.0791, 0.3972, 0.6395]], "relaxed_in": "r²SCAN", "starting_structure": "a calculated one from the Open Quantum Materials Database"}, "values": {"refractive_index_at_long_wavelengths": 1.46, "electronic_permittivity": 2.12, "refractive_index_at_589_nm": 1.46, "refractive_index_at_589_nm_by_polarisation": {"across c": 1.47, "along c": 1.45}, "birefringence_at_long_wavelengths": 0.013, "birefringence_at_589_nm": 0.013, "abbe_number": 88, "onset_of_direct_absorption_at_1_per_μm_eV": 6.39, "onset_above_band_gap_eV": 1.27, "onset_of_direct_absorption_at_10_per_μm_eV": 8.48, "direct_absorption_at_589_nm_per_μm": 0, "efficiency_of_an_ideal_solar_cell_0.5_μm_thick_by_direct_absorption_percent": 0.0}, "ground_state": {"method": "r²SCAN", "program": "dft", "energy_above_hull_meV_per_atom": 45, "magnetic_order": "none"}, "notes_on_the_results": {"notes": ["Every transition is moved up by 1.55 eV, which makes the least direct gap 5.12 eV, as in HSE06. That is also its band gap.", "The transition across r²SCAN's least direct gap, at Γ, is forbidden or nearly so: its Kane energy 2|p|²/m is under 0.01 eV. No transition at that point up to 3.0 eV higher has a mean Kane energy of 1 eV.", "Direct absorption that is under 1 per μm, but can still matter in a thick piece, begins at the least direct gap of 5.12 eV.", "Some polarisation reaches 1 per μm at 6.14 eV, and at 7.05 eV all of them do, a spread of 0.91 eV. By axis, it is first reached at 6.14 eV across c and 7.05 eV along c.", "Up to 12 eV, the mean ε₂, smoothed, has peaks of 1.8 at 9.8 eV and 1.1 at 11.6 eV.", "Spin–orbit coupling, which is left out, narrows the band gap by 0.09 eV, and may move the onsets by as much."]}, "run_times": {"this_property": ["HSE06 single point (18 atoms, 32 k-points): 22 s on 16 vCPUs (AMD EPYC).", "r²SCAN single point with independent-particle optics, 2 runs (18 atoms, 75 k-points): 11 s (1 k-point for the optics, 42 empty bands) and 7.2 min (66 empty bands) on 4 vCPUs (AMD EPYC).", "Together these used 35 vCPU-minutes."]}}